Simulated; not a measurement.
{"formula": "C14H16CuN4O5", "space_group": "P-1", "property": "orbital make-up of the electronic states", "method": {"name": "r²SCAN+rVV10, with Löwdin's projections of the states", "program": "our DFT code", "known_error": "In our tests on 61 crystals, our DFT code and VASP agreed within 0.05 eV on a centre and 1 point on a share nine times in ten, but another choice of orbitals often changes a share by 10 to 60% of itself, and typically moves a centre by 0.1 eV, or by 0.3 for an early metal's d and 0.7 for a metal's p."}, "notes": ["Our DFT code projects the states on free atoms' orbitals, made orthogonal by Löwdin's method, and our own script averages over energy, so counts and shares are approximate.", "A shell's centre is the mean energy of the middle 80% of its filled states, over all its element's atoms, and its marks are the means around their 10% and 90% points. Its count includes its share of the bonds, so a formally empty shell has one too.", "What a shell has below the lowest energy that is counted, as in the 2s bands of N, O and F, is left out, so its count can be short.", "Energies are from the valence-band top, and states are counted down to −12 eV. A shell may have gaps between its marks, so its centre is a mean and needn't be a level. Weight in a distant band can pull a mark far out, and the centre too.", "The shares of the highest filled and the lowest empty state are means over any states that are degenerate with them. Those within 0.3 eV can differ, since a flatter band nearby can outweigh that state.", "The rest of the states lies in shells that aren't named, such as most elements' outer s, or in no orbital, as between the atoms. Most metals' empty p shells aren't projected on, so their neighbours' counts and shares take in part of that weight.", "The remaining notes are on the crystal's structure and ground state.", "r²SCAN binds monovalent Cu in oxides too weakly against divalent Cu and the metal, by about 0.1 eV for each Cu atom in our test against measurement. So it makes Cu₂O unstable against CuO and Cu, though the real one is stable.", "Without a U, the gap in r²SCAN+rVV10 of a compound with moments on an open d shell can be several times too narrow.", "r²SCAN+rVV10 can choose the wrong magnetic order, or give one to a crystal that really has none."], "structure": {"cell": {"a": 8.115, "b": 9.372, "c": 11.15, "alpha": 70.5, "beta": 82.18, "gamma": 79.93}, "sites": [["N", "2i", 0.1259, 0.3402, 0.1169], ["N", "2i", 0.1527, 0.0033, 0.7723], ["N", "2i", 0.1623, 0.5929, 0.0594], ["N", "2i", 0.278, 0.4064, 0.2448], ["H", "2i", 0.0209, 0.482, 0.6053], ["H", "2i", 0.0338, 0.3708, 0.0557], ["H", "2i", 0.1253, 0.2386, 0.1872], ["H", "2i", 0.1394, 0.2366, 0.7219], ["H", "2i", 0.1507, 0.5012, 0.7156], ["H", "2i", 0.1735, 0.7689, 0.8373], ["H", "2i", 0.2105, 0.2314, 0.9354], ["H", "2i", 0.2317, 0.5115, 0.5574], ["H", "2i", 0.2451, 0.9829, 0.109], ["H", "2i", 0.3343, 0.2797, 0.4782], ["H", "2i", 0.3813, 0.752, 0.2065], ["H", "2i", 0.4531, 0.1516, 0.2363], ["H", "2i", 0.4637, 0.7451, 0.6033], ["H", "2i", 0.4474, 0.9946, 0.6374], ["H", "2i", 0.4755, 0.96, 0.2383], ["H", "2i", 0.5135, 0.3263, 0.5289], ["Cu", "2i", 0.0626, 0.0073, 0.5959], ["C", "2i", 0.0712, 0.7104, 0.5712], ["C", "2i", 0.1204, 0.5398, 0.6166], ["C", "2i", 0.1636, 0.1302, 0.7988], ["C", "2i", 0.1785, 0.869, 0.8638], ["C", "2i", 0.1895, 0.4505, 0.1411], ["C", "2i", 0.2023, 0.1264, 0.9173], ["C", "2i", 0.212, 0.854, 0.9872], ["C", "2i", 0.2247, 0.987, 0.0136], ["C", "2i", 0.2328, 0.7001, 0.0823], ["C", "2i", 0.2853, 0.0219, 0.3724], ["C", "2i", 0.3234, 0.6677, 0.187], ["C", "2i", 0.3415, 0.5152, 0.2664], ["C", "2i", 0.4538, 0.0333, 0.2985], ["C", "2i", 0.4538, 0.3242, 0.4478], ["O", "2i", -0.0015, 0.7688, 0.4692], ["O", "2i", 0.1102, 0.7837, 0.6376], ["O", "2i", 0.1642, 0.015, 0.3143], ["O", "2i", 0.274, 0.0216, 0.4862], ["O", "2i", 0.4288, 0.4817, 0.3679]], "relaxed_in": "r²SCAN+rVV10", "starting_structure": "a measured one from the Crystallography Open Database"}, "values": {"filled_shells": {"N 2p": {"electrons_per_atom": 3.7, "centre_eV": -4.58, "lower_mark_eV": -9.9, "upper_mark_eV": -1.1}, "H 1s": {"electrons_per_atom": 0.6, "centre_eV": -6.06, "lower_mark_eV": -9.5, "upper_mark_eV": -3.7}, "Cu 3d": {"electrons_per_atom": 9.2, "centre_eV": -2.3, "lower_mark_eV": -4.6, "upper_mark_eV": -0.7}, "C 2p": {"electrons_per_atom": 2.5, "centre_eV": -5.71, "lower_mark_eV": -9.3, "upper_mark_eV": -2.3}, "O 2p": {"electrons_per_atom": 4.6, "centre_eV": -4.49, "lower_mark_eV": -8.3, "upper_mark_eV": -1.6}}, "shares_within_0.3_eV_of_the_valence_band_top_percent": {"Cu 3d": 64, "N 2p": 14, "O 2p": 10, "C 2p": 4, "H 1s": 2, "the rest": 7}, "shares_within_0.3_eV_of_the_conduction_band_bottom_percent": {"Cu 3d": 61, "O 2p": 30, "C 2p": 4, "H 1s": 1, "the rest": 5}, "shares_of_the_highest_filled_state_percent": {"Cu 3d": 63, "N 2p": 14, "O 2p": 11, "C 2p": 4, "H 1s": 1, "the rest": 7}, "shares_of_the_lowest_empty_state_percent": {"Cu 3d": 62, "O 2p": 29, "C 2p": 3, "H 1s": 1, "the rest": 5}}, "ground_state": {"method": "r²SCAN+rVV10", "program": "our DFT code", "energy_above_hull_meV_per_atom": 190, "magnetic_order": "antiferromagnetic"}, "run_times": {"this_property": ["Our DFT code, r²SCAN+rVV10 single point with density of states (80 atoms, 36 k-points, 294-point k-mesh for the density of states, spin-polarised): 21 min on 16 vCPUs (Intel Xeon)."]}}